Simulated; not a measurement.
{"formula": "BaPdSn2", "space_group": "Cmcm", "property": "optical response and colour of a metal", "method": {"name": "r²SCAN", "program": "dft", "known_error": "In our tests on 21 metals, its reflectance near 633 nm missed the measured one by 4 percentage points in the median, but by 19 to 28 in copper, TiN and AuAl₂, and in an earlier test by 38 in VN."}, "notes": ["The spectrum is that of independent particles, without local fields or spin–orbit coupling. The free electrons' damping isn't calculated, but taken as 0.1 eV. The transitions between bands are smeared by 0.1 eV, and their lifetimes, which would smooth peaks and dips, are left out.", "A reflectance is a flat surface's at normal incidence, and the colour is that of its mirror reflection in daylight. They and ε are means over polarisations. The film is free-standing and has that mean ε, and the sunlight is AM1.5G. The sphere is far smaller than the wavelength, and a value for a range is a mean over photon energy.", "The lowest plasmon is taken as the first energy at which ε₁ rises through zero with an ε₂ under 2, or under 5 if that zero is sharp. The strongest peak of energy loss can lie far higher. Over 8 eV ε₁ often grazes zero, so the plasmon can be many eV wide, and another zero could have counted. Its energy hasn't been tested against measurement."], "structure": {"cell": {"a": 4.857, "b": 19.615, "c": 4.716}, "sites": [["Ba", "4c", 0, 0.1092, 0.25], ["Pd", "4c", 0, 0.3193, 0.25], ["Sn", "4c", 0, 0.457, 0.25], ["Sn", "4c", 0, 0.7496, 0.25]], "relaxed_in": "r²SCAN", "starting_structure": "a calculated one from the Open Quantum Materials Database"}, "values": {"unscreened_plasma_energy_of_free_electrons_eV": 4.3, "least_unscreened_plasma_energy_over_polarisations_eV": 3.13, "polarisation_of_plasmon_and_onset": "along c", "lowest_plasmon_eV": 11.03, "interband_onset_eV": null, "reflectance_percent": {"450 nm": 40, "550 nm": 44, "633 nm": 50, "650 nm": 51}, "permittivity_at_633_nm": {"ε1": -2.3, "ε2": 12}, "interband_ε2": {"0.5 eV": 41, "0.75 eV": 25, "1 eV": 19, "1.25 eV": 14, "1.5 eV": 13, "2 eV": 11, "3 eV": 8.9, "5 eV": 5.9}, "plasmonic_quality_−ε1/ε2_at_633_nm": 0.2, "colour_CIELAB": {"L*": 73, "a*": 2, "b*": 5, "C*": 5}, "sunlight_absorbed_by_an_opaque_piece_percent": 46, "daylight_through_a_10_nm_film_percent": 39, "width_of_hyperbolic_range_eV": 0.0, "absorption_of_a_small_sphere_in_water_um2_per_um3": {"400 to 700 nm": 23, "700 to 1350 nm": 8.9}, "mean_interband_ε2_from_800_to_2500_nm": 21}, "ground_state": {"method": "r²SCAN", "program": "dft", "energy_above_hull_meV_per_atom": 0, "magnetic_order": "none"}, "notes_on_the_results": {"notes": ["The free electrons' plasma energy is 4.30 eV (4.5 along a, 3.1 along b and 5.1 along c). The plasmon is given for light polarised along c, where the crystal conducts best. With the transitions between bands, the lowest plasmon lies at 11.03 eV, where that polarisation's ε₁ rises through zero and ε₂, with the free electrons' part, is 0.75.", "For light polarised along c, the ε₂ of the transitions between bands is already over 1 at 0.3 eV, the lowest energy that is looked at, so no onset is given. A clear window, in which it stays under 1 just above the plasmon, is looked for only where the plasmon lies under 5 eV.", "At 633 nm, by axis, ε is −3.9 + 11i along a, 1.3 + 12i along b and −4.4 + 13i along c. Depending on the polarisation, it reflects 52% along a, 42% along b and 55% along c, a contrast of 12 points by the unrounded values.", "The absorption of a small sphere of it in water has no strong, clear peak between 0.5 and 5 eV, but rises to 75 μm² per μm³ by 5 eV. The sphere's plasmon needs ε₁ near −3.5 and a small ε₂.", "From 1.56 eV to 5.70 eV, ε₁ is negative for one polarisation and positive for another. But to count as hyperbolic it has to be larger in size than ε₂ in both, and no such range is 0.05 eV wide. Within that stretch it comes nearest at 3.46 eV, where ε is 2.1 + 7.8i along a, 0.95 + 10i along b and −2.4 + 8.7i along c."]}, "run_times": {"this_property": ["r²SCAN single point with independent-particle optics (8 atoms, 270 k-points, 82 empty bands, k·p interpolation between the k-points): 44 min on 4 vCPUs (AMD EPYC)."]}}